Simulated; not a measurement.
{"formula": "Na3Sr2OsO6", "space_group": "C2/m", "property": "relaxed structure and formation energy", "method": {"name": "r²SCAN", "program": "dft", "known_error": "On oxides and halides in our tests, it missed measured formation enthalpies by 0.07 eV per atom and volumes by 1% on average. Its competing phases and elements may have used any of our builds. Put on one zero, their energies agreed within 0.13 meV per atom in nine of ten, but about one magnetic run in fifty ended in another state."}, "notes": ["A learned potential took the relaxation's first steps, and DFT finished it. No distortion of lower symmetry was looked for, except any that an order of spins or orbitals brings, so the crystal may be unstable against one.", "The values with spin–orbit coupling rest on a further run, with no atom moved and the spins started along c. All the others leave it out.", "The hull is built from a list of measured and predicted phases of these elements, in the same method. Most of those were relaxed by a learned potential and then loosely by DFT, which in a few left the potential's cell as it was.", "In our tests the cohesive energies of 22 transition metals missed by 0.4 eV per atom on average, and a compound carries its elements' errors in proportion.", "A label such as Na1 counts that element's sites, in the structure's order.", "The formation energy is relative to bcc Na, fcc Sr (ferromagnetic in r²SCAN, unlike the real metal; the moments lower that metal by about 8 meV per Sr atom), hcp Os and O₂ molecules.", "Our list of phases has no other structure of this formula, so none was compared.", "Its gap is called direct or indirect in the zone of the magnetic cell, which is twice as large as the crystal's primitive cell and folds its bands.", "With spin–orbit coupling a gap in r²SCAN is usually too narrow, so it needn't be nearer the real one than the gap without.", "The magnetic orders were compared without spin–orbit coupling, which is strong on Os, and can change which is lowest.", "r²SCAN can choose the wrong magnetic order, or give one to a crystal that really has none."], "caution": "Some of these results are doubtful; see the notes after them.", "values": {"formation_energy_eV_per_atom": -2.04, "energy_above_hull_meV_per_atom": 32, "cohesive_energy_eV_per_atom": 4.7, "band_gap_eV": 1.67, "gap_is_direct": false, "least_direct_gap_eV": 1.71, "density_g_per_cm3": 5.21, "volume_Å3_per_atom": 14.09, "magnetic_order": "antiferromagnetic", "kind_of_order_is_decided_in_this_method": true, "net_moment_μB_per_formula_unit": 0.0, "formation_energy_with_spin_orbit_eV_per_atom": -2.041, "band_gap_with_spin_orbit_eV": 1.44, "dimensions_of_bonding": 3, "is_polar": false, "nearest_neighbours_Å": {"Os–O": 2.0, "Na–O": 2.31, "Sr–O": 2.46}, "neighbours": {"Na1": "6 O (4 at 2.42 and 2 at 2.78 Å) [NaO₆ octahedron, uneven bonds, angles 72 to 108°]", "Na2": "6 O (2 at 2.31, 2 at 2.35 and 2 at 3.02 Å) and 1 Na at 2.99 Å [NaO₆ octahedron, uneven bonds, angles 75 to 102°]", "Sr": "6 O (2 at 2.46 and 4 at 2.49 Å)", "Os": "6 O (2 at 2.00 and 4 at 2.02 Å) [OsO₆ octahedron]", "O1": "1 Os at 2.00 Å, 3 Na (2 at 2.31 and 1 at 2.78 Å) and 2 Sr at 2.46 Å", "O2": "1 Os at 2.02 Å, 3 Na (1 at 2.35, 1 at 2.42 and 1 at 3.02 Å) and 2 Sr at 2.49 Å"}, "shortest_distances_of_other_pairs_Å": {"Na–Os": 3.26, "Na–Sr": 3.39, "Sr–Sr": 3.41, "Sr–Os": 3.44}, "lowest_mixture_of_other_formulas": [{"formula": "NaSr3OsO6", "space_group": "R-3c", "share_of_atoms": 0.611, "formation_energy_eV_per_atom": -2.439, "structure_is_by_analogy": true}, {"formula": "Na3OsO4", "space_group": "P2/c", "share_of_atoms": 0.222, "formation_energy_eV_per_atom": -1.6, "structure_is_by_analogy": true}, {"formula": "Na2O", "space_group": "Fm-3m", "share_of_atoms": 0.167, "formation_energy_eV_per_atom": -1.356, "structure_is_from": "the Materials Project"}], "energy_above_that_mixture_meV_per_atom": 32}, "structure": {"cell": {"a": 5.924, "b": 10.43, "c": 5.8, "beta": 109.32}, "sites": [["Na", "2a", 0, 0, 0], ["Na", "4g", 0, 0.3566, 0], ["Sr", "4h", 0, 0.1687, 0.5], ["Os", "2d", 0, 0.5, 0.5], ["O", "4i", 0.286, 0, 0.7049], ["O", "8j", 0.2056, 0.3641, 0.7167]], "relaxed_in": "r²SCAN", "before_relaxation": {"source": "a calculated one from the Alexandria database", "space_group": "C2/m", "cell": {"a": 5.981, "b": 10.523, "c": 5.896, "beta": 109.05}, "sites": [["Na", "2a", 0, 0, 0], ["Na", "4g", 0, 0.3573, 0], ["Sr", "4h", 0, 0.1685, 0.5], ["Os", "2d", 0, 0.5, 0.5], ["O", "4i", 0.2848, 0, 0.7042], ["O", "8j", 0.2054, 0.3636, 0.7153]]}}, "notes_on_the_results": {"notes": ["Through its 6 O, each Na shares edges with 6 Na, 4 Sr and 2 Os, and corners with 4 Sr and 2 Os. Through its 6 O, Sr shares edges with 6 Na, 3 Sr and 3 Os, and corners with 6 Na. Through its 6 O, Os shares edges with 6 Na and 6 Sr, and corners with 6 Na.", "Without a U, the gap in r²SCAN of a compound with moments on an open d shell can be several times too narrow."]}, "run_times": {"relaxation_and_ground_state": ["The learned potential PET-MAD, first guess at the structure, which DFT may not use (12 atoms): 8 s on 4 vCPUs (AMD EPYC).", "r²SCAN single point, 5 runs: from 7 s (12 atoms, 60 k-points, light settings) to 28 s (24 atoms, 30 k-points, spin-polarised, light settings) on 4 vCPUs (Intel Xeon), summing to 76 s.", "r²SCAN single point, 7 runs (spin-polarised): from 8 s (24 atoms, 32 k-points, light settings) to 26 s (24 atoms, 147 k-points) on 16 vCPUs (Intel Xeon), summing to 98 s.", "r²SCAN relaxation (12 atoms, 4×4×4 k-mesh, spin-polarised, 6 steps): 13 s on 16 vCPUs (Intel Xeon).", "r²SCAN single point with band energies, 4 runs (24 atoms, spin-polarised): from 13 s (24 k-points, bands at 10 k-points) to 40 s (147 k-points, bands at 45 k-points) on 16 vCPUs (Intel Xeon), summing to 1.9 min.", "r²SCAN+SOC single point with band energies, 2 runs (24 atoms, 24 k-points): 26 s (bands at 10 k-points) and 45 s (with a search for the band edges over many further k-points) on 16 vCPUs (Intel Xeon).", "Together these used 85 vCPU-minutes."]}}